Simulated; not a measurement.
{"formula": "Ag2VF6", "space_group": "P2_1/c", "property": "effective masses", "method": {"name": "r²SCAN+U without spin–orbit coupling or phonons, as the bare bands' conductivity masses, averaged over each edge's carriers at 300 K", "program": "The DFT code and BoltzTraP2 26.3.1"}, "notes": ["A carrier's mass is the harmonic mean over directions.", "The distance to the next band is the least at one k-point, among the states within 0.1 eV of the edge.", "A density-of-states mass is that of one band with both spins which would hold as many carriers.", "The moments are held in their order, which a real crystal may have lost at 300 K. Another order, even of nearly the same energy, can halve or double a heavy mass.", "Values are capped at 50 mₑ. A heavier mass is only rough, and the interpolation's noise can make it far too light.", "These masses can depend strongly on the U, and with the same U two codes differed by a quarter in one of our tests. Real carriers in such a crystal may hop as small polarons, which are left out.", "Coordinates of k are in the reciprocal axes of the conventional cell.", "The remaining notes are on the crystal's structure and ground state.", "In our tests on five chlorides and bromides, the gap in r²SCAN with a U was up to 1.5 eV too narrow. We have tested no fluoride, whose gap may be several eV too narrow.", "r²SCAN+U can choose the wrong magnetic order, or give one to a crystal that really has none.", "A U can give moments to a compound with one d electron that really has none, as it does the metal SrVO₃, and VO₂, whose ions really pair."], "caution": "Some of these results are doubtful; see the notes after them.", "values": {"electron_mass_mₑ": 19, "electron_masses_by_direction_mₑ": {"at 2° from the normal to the ab plane": 10, "at 2° from a": 21, "along b": "over 50"}, "electron_density_of_states_mass_mₑ": 9.1, "effective_density_of_conduction_states_at_300_K_per_cm3": 6.9e+20, "conduction_bottom_at": "zone-boundary point k = (0.5, 0, 0)", "distance_to_the_next_conduction_band_of_its_spin_eV": 0.0, "distance_to_the_conduction_bottom_of_the_other_spin_eV": 0.77, "hole_mass_mₑ": 18, "hole_masses_by_direction_mₑ": {"at 8° from the normal to the ab plane": 12, "along b": 21, "at 8° from a": 30}, "hole_density_of_states_mass_mₑ": 13, "effective_density_of_valence_states_at_300_K_per_cm3": 1.2e+21, "valence_top_at": "near k = (0.1, 0, −0.53)", "distance_to_the_next_valence_band_of_its_spin_eV": 0.0, "distance_to_the_valence_top_of_the_other_spin_eV": 0.34}, "structure": {"cell": {"a": 6.113, "b": 7.126, "c": 7.291, "beta": 129.52}, "sites": [["Ag", "4e", 0.2976, 0.0721, 0.6233], ["V", "2a", 0, 0, 0], ["F", "4e", 0.1782, 0.7337, 0.6185], ["F", "4e", 0.1895, 0.0387, 0.8902], ["F", "4e", 0.3002, 0.1124, 0.2902]], "relaxed_in": "r²SCAN+U (U = 1 eV on V)", "starting_structure": "a calculated one from the Alexandria database"}, "ground_state": {"method": "r²SCAN+U", "program": "dft", "energy_above_hull_meV_per_atom": 7, "magnetic_order": "ferromagnetic", "kind_of_order_is_decided_in_this_method": false}, "notes_on_the_results": {"notes": ["Electrons, whose edge lies at the zone-boundary point k = (0.5, 0, 0): 10.3 mₑ at 2° from the normal to the ab plane, 20.9 at 2° from a and 95 along b, with a harmonic mean of 19.3. Their density-of-states mass, that of one band with both spins which would hold as many carriers as all their valleys do, is 9.07 mₑ. At the edge's own wavevector, the next band of its spin lies 0.02 eV higher. Among the states within 0.1 eV of the edge, that vertical distance falls to zero. The other spin's edge lies about 0.77 eV higher.", "The gap of these bands, 1.35 eV, is well under HSE06's, 3.09, but HSE06 can overstate the gaps of such compounds, so either may be the nearer.", "The remaining notes are on the crystal's structure and ground state.", "The crystal lies 7 meV per atom above another structure of this formula, one from our own calculations in space group P-1.", "The magnetic order is undecided, since the lowest states are too close to rank with confidence.", "The gap depends on the order: in r²SCAN+U and on the same k-points, another state, with opposed spins and no net moment, has a gap that is 0.08 eV wider."], "on_the_method": {"known_error": "We have no test on magnets or on bands as narrow as its electrons' and holes', whose masses depend strongly on the functional and the U, and whose real carriers often hop as small polarons."}}, "run_times": {"this_property": ["r²SCAN+U single point with band energies, 6 runs (18 atoms, 192 k-points, spin-polarised): from 13 s (bands at 5 k-points) to 38 s (bands at 72 k-points) on 16 vCPUs, summing to 2.7 min.", "BoltzTraP2, band interpolation and Boltzmann transport (18 atoms, 11 bands, 312 irreducible k-points): 6 s on 4 vCPUs (AMD EPYC).", "Together these used 44 vCPU-minutes."]}}